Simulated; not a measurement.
{"formula": "LiHgOCl", "space_group": "Pmma", "property": "effective masses", "method": {"name": "r²SCAN+rVV10 without spin–orbit coupling or phonons, as the bare bands' conductivity masses, averaged over each edge's carriers at 300 K", "program": "The DFT code and BoltzTraP2 26.3.1", "known_error": "In our tests against HSE06 with spin–orbit coupling, r²SCAN's mean masses were 8% off for the electrons of 12 semiconductors and 13% off for the holes of nine, which were mostly too light."}, "notes": ["The layers lie in the ab plane.", "By the lengths of its bonds it only just counts as layered, so the mass within its layers needn't be that of separate sheets.", "A carrier's mass is the harmonic mean over directions.", "The distance to the next band is the least at one k-point, among the states within 0.1 eV of the edge.", "Spin–orbit coupling on its heavy atoms can change the masses markedly.", "The remaining notes are on the crystal's structure and ground state.", "The gap in r²SCAN+rVV10 is typically 20 to 30% too narrow, by our tests."], "structure": {"cell": {"a": 9.208, "b": 3.53, "c": 8.785}, "sites": [["Li", "4i", 0.0607, 0, 0.2936], ["Hg", "2b", 0, 0.5, 0], ["Hg", "2f", 0.25, 0.5, 0.7411], ["O", "4j", 0.0284, 0.5, 0.766], ["Cl", "2e", 0.25, 0, 0.0779], ["Cl", "2e", 0.25, 0, 0.4794]], "relaxed_in": "r²SCAN+rVV10", "starting_structure": "a calculated one, made by putting other elements into a structure from the Materials Project or the Crystallography Open Database and relaxing it with the learned potential PET-OMat"}, "values": {"electron_mass_mₑ": 0.6, "electron_masses_by_direction_mₑ": {"along a": 0.46, "along c": 0.55, "along b": 0.97}, "electron_mass_within_layers_mₑ": 0.63, "electron_density_of_states_mass_mₑ": 0.61, "effective_density_of_conduction_states_at_300_K_per_cm3": 1.2e+19, "conduction_bottom_at": "Γ", "distance_to_the_next_conduction_band_eV": 1.34, "hole_mass_mₑ": 1.3, "hole_masses_by_direction_mₑ": {"along a": 0.59, "along b": 1.6, "along c": 20}, "hole_mass_within_layers_mₑ": 0.86, "hole_density_of_states_mass_mₑ": 1.8, "effective_density_of_valence_states_at_300_K_per_cm3": 6.3e+19, "valence_top_at": "Γ", "distance_to_the_next_valence_band_eV": 0.23}, "ground_state": {"method": "r²SCAN+rVV10", "program": "dft", "energy_above_hull_meV_per_atom": 23, "magnetic_order": "none"}, "run_times": {"this_property": ["r²SCAN+rVV10 single point with band energies, 5 runs (16 atoms, 32 k-points): from 6 s (bands at 48 k-points) to 19 s (bands at 160 k-points) on 16 vCPUs (AMD EPYC), summing to 69 s.", "BoltzTraP2, band interpolation and Boltzmann transport (16 atoms, 4 bands, 334 irreducible k-points): 4 s on 4 vCPUs (Intel Xeon).", "Together these used 19 vCPU-minutes."]}}